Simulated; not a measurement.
{"formula": "C26H36N2O4", "space_group": "P-1", "property": "refractive index and optical absorption", "method": {"name": "r²SCAN+rVV10 by independent particles, moved to HSE06's gap, without excitons, local fields, phonons or spin–orbit coupling", "program": "dft", "known_error": "In our tests on three crystals of molecules or rare-gas atoms the refractive index was 6 to 9% too high, partly because their relaxed cells are denser than the measured ones."}, "notes": ["Local fields, which are strong in a molecule or a molecular ion, would lower the index most along its bonds, and can halve the birefringence, though they hardly changed a carbonate's.", "The onsets rest on HSE06's gap, which is too narrow in such crystals, and leave out excitons, which lower a real edge and so take back much of that error, or reverse it. In our two tests, that gap lay 0.3 and 0.4 eV above the measured edge of absorption.", "Coordinates of k are in the reciprocal axes of the conventional cell.", "The remaining notes are on the crystal's structure and ground state.", "In a crystal of molecules, the gap in r²SCAN+rVV10 was typically 35 to 45% narrower than by G₀W₀ in our tests."], "caution": "Some of these results are doubtful; see the notes after them.", "values": {"refractive_index_at_long_wavelengths": 1.74, "electronic_permittivity": 3.04, "refractive_index_at_589_nm": 1.8, "refractive_index_at_589_nm_by_polarisation": {"at 36° from c": 1.55, "at 23° from a": 1.86, "at 33° from b": 1.96}, "birefringence_at_long_wavelengths": 0.345, "birefringence_at_589_nm": 0.409, "abbe_number": 17, "onset_of_direct_absorption_at_1_per_μm_eV": 3.49, "onset_above_band_gap_eV": 0.0, "onset_of_direct_absorption_at_10_per_μm_eV": 3.58, "direct_absorption_at_589_nm_per_μm": 0, "efficiency_of_an_ideal_solar_cell_0.5_μm_thick_by_direct_absorption_percent": 1.3}, "structure": {"cell": {"a": 6.806, "b": 6.771, "c": 12.385, "alpha": 91.41, "beta": 99.03, "gamma": 100.24}, "sites": [["C", "2i", -0.0122, 0.3181, 0.3883], ["C", "2i", 0.0663, 0.1616, 0.7923], ["C", "2i", 0.089, 0.9884, 0.8504], ["C", "2i", 0.0758, 0.2957, 0.0674], ["C", "2i", 0.2094, 0.4474, 0.691], ["C", "2i", 0.2333, 0.2713, 0.7519], ["C", "2i", 0.208, 0.2941, 0.4015], ["C", "2i", 0.2522, 0.1082, 0.46], ["C", "2i", 0.2767, 0.9305, 0.8695], ["C", "2i", 0.2893, 0.3824, 0.0529], ["C", "2i", 0.4204, 0.2071, 0.7706], ["C", "2i", 0.4426, 0.0397, 0.8293], ["C", "2i", 0.4756, 0.0944, 0.4731], ["H", "2i", 0.0274, 0.7303, 0.011], ["H", "2i", 0.0597, 0.6695, 0.5315], ["H", "2i", 0.0181, 0.3952, 0.1211], ["H", "2i", 0.1102, 0.8148, 0.6559], ["H", "2i", 0.0951, 0.6578, 0.2685], ["H", "2i", 0.1621, 0.9737, 0.4136], ["H", "2i", 0.2051, 0.1087, 0.5406], ["H", "2i", 0.2508, 0.2889, 0.3198], ["H", "2i", 0.2961, 0.8, 0.9159], ["H", "2i", 0.2957, 0.5307, 0.0198], ["H", "2i", 0.3434, 0.5294, 0.6616], ["H", "2i", 0.3024, 0.4292, 0.4459], ["H", "2i", 0.3443, 0.2857, -0.0027], ["H", "2i", 0.3904, 0.4, 0.1316], ["H", "2i", 0.4341, 0.7733, 0.478], ["H", "2i", 0.4117, 1.0067, 0.1555], ["H", "2i", 0.4773, 0.9004, 0.6077], ["H", "2i", 0.4526, 0.709, 0.2615], ["O", "2i", 0.0823, 0.108, 0.1174], ["O", "2i", 0.1144, 0.7829, 0.2232], ["N", "2i", 0.0376, 0.5043, 0.6722]], "relaxed_in": "r²SCAN+rVV10", "starting_structure": "a measured one from the Crystallography Open Database"}, "ground_state": {"method": "r²SCAN+rVV10", "program": "dft", "energy_above_hull_meV_per_atom": 149, "magnetic_order": "none"}, "notes_on_the_results": {"notes": ["Every transition is moved up by 0.83 eV, which makes the least direct gap 3.49 eV, as in HSE06. That is also its band gap.", "The transition across r²SCAN+rVV10's least direct gap, at the zone-boundary point k = (0.5, −0.5, 0), is forbidden or nearly so: its Kane energy 2|p|²/m is under 0.01 eV. The first transition at that point whose mean Kane energy is 1 eV or more lies 1.07 eV higher. But absorption is strong just above that gap, so the transition across the least direct gap doesn't describe the edge.", "Some polarisation reaches 1 per μm at 3.49 eV, but from 3.96 to 4.30 eV none does, and only at 5.88 eV do they all. The first polarisation lies at 30° from a and the last at 40° from c, 87° apart. In between, the strongest absorption falls back to 0.00 per μm, at 4.11 eV.", "Up to 10 eV, the mean ε₂, smoothed by 0.1 eV, has peaks of 1.5 at 3.7 eV, 3.6 at 4.5 eV, 2.4 at 5.4 eV and 3.0 at 6.2 eV.", "A weaker band lies below the main absorption, and the onset at 1 per μm may be either's.", "The remaining notes are on the crystal's structure and ground state.", "Its volume ends 7% smaller than in the measured structure from which it began. The calculation leaves out thermal and zero-point expansion."]}, "run_times": {"this_property": ["HSE06 single point with band energies (68 atoms, 18 k-points, bands at 7 k-points): 27 s on 32 vCPUs (AMD EPYC).", "r²SCAN+rVV10 single point with independent-particle optics (68 atoms, 32 k-points, 16-point k-mesh for the optics, 234 bands, k·p interpolation between the k-points): 42 s on 16 vCPUs (AMD EPYC).", "r²SCAN+rVV10 single point with independent-particle optics (68 atoms, 32 k-points, 1 k-point for the optics, 91 empty bands): 30 s on 16 vCPUs (AMD EPYC).", "Together these used 34 vCPU-minutes."]}}